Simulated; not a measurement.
{"material": "Pd₃Pb on AlGaN₂(0001)", "family": "contacts to nitride semiconductors", "design": {"semiconductor": "AlGaN2", "face": "(0001)", "contact": "Pd3Pb"}, "name": "Pd₃Pb on AlGaN₂(0001)", "semiconductor": "AlGaN2", "semiconductor_face": "(0001)", "contact": "Pd3Pb", "contact_structure": "relaxed from COD 1538795", "contact_space_group": "Pm-3m", "spin": "none, so any magnetic order is left out", "terminating_element": null, "segregated_element": null, "method": "Periodic cells of alternating semiconductor and contact, each with two interfaces and its own orientation of the contact, which takes the strain. The learned potential PET-MAD chose each cell's endings and arrangement. Our DFT code then relaxed all but the semiconductor's middle in r²SCAN (PAW, 480 eV). A barrier joins r²SCAN's Fermi level to the bulk's HSE06 band edges through the electrostatic potential in that middle, with spin–orbit coupling in the valence edge. It is the named face's, and the interface energy is the mean of that face's and the opposite one's. The interface energy is against the bulk semiconductor and the strained contact, whose strain energy is the learned potential's, at the chemical potentials given, which are in the middle of any range that is left free, and against the pure element for any added atoms. That with no reservoir has each cell at the potentials that favour it least, of those that the two crystals allow with the difference between the two mixed elements held as given. A relaxation has settled once its forces are under 0.12 eV/Å and the next step promises under 0.03 eV, or once they are under 0.35 eV/Å and two steps have gained under 0.03 eV.", "check_against_measurements": {"summary": "This method failed its comparison with measurements on such contacts. Against published electron barriers of 13 contacts on GaN and AlN, it was 1.16 eV off (root mean square), though studies of n-type and p-type layers differ by more than that among themselves. Within one study, the difference between two contacts was 1.00 eV off, which is worse than the 0.42 eV of predicting none. AlGaN₂, BN, most compounds and interface energies are unchecked. That comparison came before the search was made to favour stoichiometric faces, and a rerun of most of its cases was still worse than predicting none. The calculated gaps of GaN and AlN are 3.15 and 5.61 eV, against a measured 3.43 (Liu et al., MRS Proceedings) and 6.02 (Physical Review B 82, 075208, 2010). So these values are this method's, and aren't known to be a real contact's.", "properties": {}}, "notes": ["across this face the ordered alloy is a stack of pure planes, and each face is tried with only three of its four endings, so which parent compound's layer the contact meets, and a surplus of up to a plane, needn't be a preference", "on this polar face the barrier is rough, as the potential's slope in the semiconductor's middle is followed in a straight line to the face", "every interface is clean and at 0 K; the search lets the outer 3 to 4 Å of each crystal mix, which for a reactive metal can take up most or all of the contact, as that may be only 11 Å thick", "the search is short and can miss the lowest arrangement, and the barriers have no image lowering or band bending", "the k-mesh is shifted to leave out the zone's centre, so states at a band's very edge aren't sampled; a negative barrier means that the Fermi level lies in the band, and its size is rough", "VASP supplied the band edges' small steps from the k-mesh to the true extrema, and the spin–orbit shift", "the two mixed elements' chemical potentials differ as the energies of formation of AlN and GaN do, or as nearly as the contact allows", "in choosing the cells, any more or less N than a stoichiometric face has was priced at whichever end of the semiconductor's range of chemical potentials favours it least", "AlGaN₂ is an ordered crystal, which stands for the alloy with equal parts", "the search could add or remove outer atoms, so the element that meets the contact needn't be the one that usually ends this face"], "electron_barrier_eV": 1.75, "hole_barrier_eV": 2.43, "hse06_band_gap_eV": 4.18, "interface_energy_J_per_m2": 1.34, "interface_energy_with_no_reservoir_J_per_m2": 1.63, "values_are": "means over the cells", "cells_without_a_result": 0, "barrier_standard_error_eV": 0.19, "barrier_standard_error_is": "from the 0.27 eV by which such a contact's cells usually scatter", "chemical_potentials_against_the_elements_eV": {"Al": -2.6, "Ga": -0.65, "N": -0.65, "Pd": -0.22, "Pb": -0.65}, "cells": [{"contact_face": "(110)", "contact_strains_percent": [3.0, -5.4], "area_angstrom2": 68.5, "formula": "Al32Ga41N72Pb15Pd46", "electron_barrier_eV": 1.75, "hole_barrier_eV": 2.44, "interface_energy_J_per_m2": 1.75, "rough_electron_barrier_at_the_opposite_face_eV": 2.46, "k_mesh": [6, 2, 1], "largest_force_eV_per_angstrom": 0.108, "relaxation_settled": true, "thickest_mixed_layer_angstrom": 0.0, "contact_atoms": 61, "contact_atoms_over_3.6_angstrom_from_the_semiconductors": 41, "structure_from_the_learned_potential": {"lattice_angstrom": [[0.0, 5.448, 0.0], [-12.582, 0.0, 0.0], [-0.596, -1.06, 38.67]], "species": ["Pd", "Pd", "Pd", "Pb", "Pb", "Pb", "Pd", "Pd", "Pd", "Pd", "Pd", "Pd", "Pd", "Pd", "Pb", "Pb", "Pb", "Pd", "Pd", "Ga", "N", "N", "N", "N", "N", "N", "N", "N", "Ga", "Ga", "Ga", "Ga", "Ga", "Ga", "Ga", "Ga", "N", "N", "N", "N", "N", "N", "N", "N", "Al", "Al", "Al", "Al", "Al", "Al", "Al", "Al", "N", "N", "N", "N", "N", "N", "N", "N", "Ga", "Ga", "Ga", "Ga", "Ga", "Ga", "Ga", "Ga", "N", "N", "N", "N", "N", "N", "N", "N", "Al", "Al", "Al", "Al", "Al", "Al", "Al", "Al", "N", "N", "N", "N", "N", "N", "N", "N", "Ga", "Ga", "Ga", "Ga", "Ga", "Ga", "Ga", "Ga", "N", "N", "N", "N", "N", "N", "N", "N", "Al", "Al", "Al", "Al", "Al", "Al", "Al", "Al", "N", "N", "N", "N", "N", "N", "N", "N", "Ga", "Ga", "Ga", "Ga", "Ga", "Ga", "Ga", "Ga", "N", "N", "N", "N", "N", "N", "N", "N", "Al", "Al", "Al", "Al", "Al", "Al", "Al", "Al", "N", "N", "N", "N", "N", "N", "N", "N", "Ga", "Ga", "Ga", "Ga", "Ga", "Ga", "Ga", "Ga", "Pd", "Pd", "Pd", "Pd", "Pd", "Pd", "Pd", "Pb", "Pb", "Pd", "Pb", "Pd", "Pd", "Pd", "Pd", "Pd", "Pd", "Pd", "Pb", "Pb", "Pb", "Pd", "Pd", "Pd", "Pd", "Pd", "Pd", "Pd", "Pd", "Pd", "Pb", "Pb", "Pb", "Pd", "Pd", "Pd", "Pd", "Pd", "Pd", "Pd", "Pd", "Pd"], "cartesian_positions_angstrom": [[-9.425, 0.142, -15.999], [-1.105, 0.145, -15.948], [-5.163, 0.146, -15.949], [-9.425, 2.867, -15.88], [-5.165, 2.876, -15.858], [-1.106, 2.876, -15.859], [-7.309, 1.484, -14.653], [-11.542, 1.486, -14.657], [-11.53, 4.257, -14.596], [-7.323, 4.256, -14.602], [-3.134, 1.547, -14.365], [-3.137, 4.328, -14.278], [-5.314, 2.862, -12.972], [-0.96, 2.865, -12.976], [-9.429, 0.108, -12.824], [-5.628, 0.155, -12.78], [-0.653, 0.158, -12.784], [-10.774, 2.793, -12.47], [-8.087, 2.801, -12.474], [-3.138, 3.656, -11.852], [-4.63, 2.742, -10.594], [-1.665, 2.742, -10.59], [-3.147, 5.262, -10.546], [-6.249, 0.015, -10.495], [-0.045, 0.016, -10.495], [-9.437, 0.038, -10.475], [-11.013, 2.753, -10.431], [-7.862, 2.753, -10.433], [-6.26, 1.84, -9.92], [-0.033, 1.841, -9.921], [-3.147, 1.658, -9.915], [-11.019, 4.588, -9.881], [-7.855, 4.587, -9.88], [-9.437, 1.838, -9.827], [-1.537, 4.516, -9.764], [-4.755, 4.515, -9.765], [-3.145, 1.773, -7.934], [-0.016, 1.824, -7.926], [-6.276, 1.825, -7.926], [-11.014, 4.559, -7.899], [-7.858, 4.557, -7.899], [-9.438, 1.83, -7.868], [-1.569, 4.524, -7.844], [-4.722, 4.524, -7.845], [-7.855, 2.738, -7.335], [-11.019, 2.739, -7.335], [-9.436, 0.009, -7.323], [-12.573, 0.013, -7.316], [-6.3, 0.013, -7.316], [-1.578, 2.699, -7.318], [-4.713, 2.698, -7.318], [-3.146, 5.43, -7.292], [-9.438, 0.001, -5.426], [-11.017, 2.728, -5.434], [-6.292, 5.453, -5.425], [-7.858, 2.729, -5.434], [-3.147, 5.445, -5.412], [-4.714, 2.715, -5.427], [-0.001, 0.005, -5.424], [-1.58, 2.715, -5.427], [-11.008, 4.542, -4.763], [-12.581, 1.818, -4.76], [-7.866, 4.543, -4.763], [-9.437, 1.821, -4.771], [-4.723, 4.536, -4.762], [-6.294, 1.818, -4.76], [-1.569, 4.536, -4.762], [-3.147, 1.812, -4.752], [-11.009, 4.54, -2.798], [-12.582, 1.816, -2.798], [-7.864, 4.54, -2.798], [-9.436, 1.816, -2.798], [-4.718, 4.54, -2.798], [-6.291, 1.816, -2.798], [-1.573, 4.54, -2.798], [-3.145, 1.816, -2.798], [-9.436, 0.0, -2.226], [-11.009, 2.724, -2.226], [-6.291, 5.448, -2.226], [-7.864, 2.724, -2.226], [-3.145, 5.448, -2.226], [-4.718, 2.724, -2.226], [0.0, 0.0, -2.226], [-1.573, 2.724, -2.226], [-9.436, 0.0, -0.334], [-11.009, 2.724, -0.334], [-6.291, 5.448, -0.334], [-7.864, 2.724, -0.334], [-3.145, 5.448, -0.334], [-4.718, 2.724, -0.334], [0.0, 0.0, -0.334], [-1.573, 2.724, -0.334], [-11.009, 4.54, 0.334], [-12.582, 1.816, 0.334], [-7.864, 4.54, 0.334], [-9.436, 1.816, 0.334], [-4.718, 4.54, 0.334], [-6.291, 1.816, 0.334], [-1.573, 4.54, 0.334], [-3.145, 1.816, 0.334], [-11.009, 4.54, 2.3], [-12.582, 1.816, 2.3], [-7.864, 4.54, 2.3], [-9.436, 1.816, 2.3], [-4.718, 4.54, 2.3], [-6.291, 1.816, 2.3], [-1.573, 4.54, 2.3], [-3.145, 1.816, 2.3], [-9.436, 0.0, 2.872], [-11.009, 2.724, 2.872], [-6.291, 5.448, 2.872], [-7.864, 2.724, 2.872], [-3.145, 5.448, 2.872], [-4.718, 2.724, 2.872], [0.0, 0.0, 2.872], [-1.573, 2.724, 2.872], [-9.434, -0.0, 4.771], [-11.007, 2.724, 4.768], [-6.294, 5.448, 4.772], [-7.864, 2.728, 4.776], [-3.151, 5.449, 4.772], [-4.722, 2.725, 4.77], [0.002, 0.001, 4.773], [-1.575, 2.722, 4.768], [-11.003, 4.538, 5.424], [-12.578, 1.821, 5.42], [-7.864, 4.544, 5.439], [-9.435, 1.814, 5.427], [-4.725, 4.539, 5.428], [-6.293, 1.814, 5.428], [-1.574, 4.539, 5.411], [-3.151, 1.82, 5.423], [-3.154, 1.822, 7.398], [-12.574, 1.825, 7.395], [-11.004, 4.537, 7.397], [-4.721, 4.537, 7.403], [-9.434, 1.81, 7.398], [-6.292, 1.81, 7.4], [-1.573, 4.534, 7.382], [-7.863, 4.546, 7.423], [-12.581, 0.003, 7.914], [-3.144, 0.002, 7.925], [-1.574, 2.719, 7.942], [-7.863, 2.719, 7.95], [-10.991, 2.724, 7.965], [-4.735, 2.723, 7.97], [-9.445, 0.004, 7.978], [-6.282, 0.004, 7.982], [-0.024, 0.006, 9.807], [-3.114, 0.001, 9.824], [-1.578, 2.705, 9.865], [-7.864, 2.714, 9.843], [-10.961, 2.718, 9.883], [-4.768, 2.716, 9.888], [-9.48, 5.443, 9.901], [-6.254, 5.442, 9.904], [-1.562, 4.52, 10.466], [-7.868, 4.544, 10.503], [-12.562, 1.819, 10.514], [-3.169, 1.816, 10.532], [-11.068, 4.537, 10.561], [-4.665, 4.538, 10.564], [-9.4, 1.803, 10.631], [-6.332, 1.801, 10.633], [-7.912, 3.126, 12.599], [-12.113, 0.469, 12.621], [-3.726, 0.476, 12.639], [-7.917, 0.499, 12.621], [-3.68, 3.187, 12.639], [-12.161, 3.193, 12.629], [-10.054, 1.816, 13.891], [-9.986, 4.535, 13.88], [-5.848, 4.536, 13.887], [-5.788, 1.815, 13.901], [-1.631, 4.539, 13.945], [-1.624, 1.809, 13.974], [-7.92, 3.176, 15.444], [-12.103, 0.439, 15.461], [-3.736, 0.44, 15.477], [-3.735, 3.175, 15.483], [-12.103, 3.174, 15.478], [-7.92, 0.45, 15.472], [-10.016, 1.808, 16.858], [-1.629, 1.808, 16.876], [-5.827, 1.808, 16.866], [-10.012, 4.532, 16.882], [-1.629, 4.532, 16.904], [-5.828, 4.532, 16.886], [-7.92, 3.167, 18.346], [-12.114, 3.174, 18.364], [-3.731, 3.173, 18.37], [-7.92, 0.448, 18.354], [-12.112, 0.454, 18.348], [-3.73, 0.45, 18.367], [-10.018, 4.529, 19.806], [-1.637, 4.531, 19.822], [-5.822, 4.53, 19.816], [-10.017, 1.808, 19.819], [-1.64, 1.808, 19.818], [-5.817, 1.809, 19.818], [-7.904, 0.446, 21.224], [-12.135, 0.444, 21.22], [-3.731, 0.449, 21.277], [-7.899, 3.162, 21.243], [-12.139, 3.159, 21.25], [-3.73, 3.161, 21.29]]}, "structure_relaxed_in_r2scan": {"lattice_angstrom": [[0.0, 5.448, 0.0], [-12.582, 0.0, 0.0], [-0.589, -1.062, 38.647]], "species": ["Pd", "Pd", "Pd", "Pb", "Pb", "Pb", "Pd", "Pd", "Pd", "Pd", "Pd", "Pd", "Pd", "Pd", "Pb", "Pb", "Pb", "Pd", "Pd", "Ga", "N", "N", "N", "N", "N", "N", "N", "N", "Ga", "Ga", "Ga", "Ga", "Ga", "Ga", "Ga", "Ga", "N", "N", "N", "N", "N", "N", "N", "N", "Al", "Al", "Al", "Al", "Al", "Al", "Al", "Al", "N", "N", "N", "N", "N", "N", "N", "N", "Ga", "Ga", "Ga", "Ga", "Ga", "Ga", "Ga", "Ga", "N", "N", "N", "N", "N", "N", "N", "N", "Al", "Al", "Al", "Al", "Al", "Al", "Al", "Al", "N", "N", "N", "N", "N", "N", "N", "N", "Ga", "Ga", "Ga", "Ga", "Ga", "Ga", "Ga", "Ga", "N", "N", "N", "N", "N", "N", "N", "N", "Al", "Al", "Al", "Al", "Al", "Al", "Al", "Al", "N", "N", "N", "N", "N", "N", "N", "N", "Ga", "Ga", "Ga", "Ga", "Ga", "Ga", "Ga", "Ga", "N", "N", "N", "N", "N", "N", "N", "N", "Al", "Al", "Al", "Al", "Al", "Al", "Al", "Al", "N", "N", "N", "N", "N", "N", "N", "N", "Ga", "Ga", "Ga", "Ga", "Ga", "Ga", "Ga", "Ga", "Pd", "Pd", "Pd", "Pd", "Pd", "Pd", "Pd", "Pb", "Pb", "Pd", "Pb", "Pd", "Pd", "Pd", "Pd", "Pd", "Pd", "Pd", "Pb", "Pb", "Pb", "Pd", "Pd", "Pd", "Pd", "Pd", "Pd", "Pd", "Pd", "Pd", "Pb", "Pb", "Pb", "Pd", "Pd", "Pd", "Pd", "Pd", "Pd", "Pd", "Pd", "Pd"], "cartesian_positions_angstrom": [[-9.429, 0.141, -15.964], [-1.103, 0.154, -15.93], [-5.176, 0.154, -15.928], [-9.429, 2.868, -15.91], [-5.15, 2.882, -15.849], [-1.131, 2.883, -15.846], [-7.323, 1.497, -14.624], [-11.539, 1.507, -14.636], [-11.52, 4.264, -14.561], [-7.336, 4.255, -14.571], [-3.14, 1.551, -14.326], [-3.14, 4.331, -14.254], [-5.364, 2.864, -12.937], [-0.914, 2.867, -12.939], [-9.431, 0.118, -12.862], [-5.597, 0.159, -12.825], [-0.686, 0.164, -12.828], [-10.745, 2.787, -12.427], [-8.122, 2.801, -12.426], [-3.14, 3.634, -11.858], [-4.628, 2.748, -10.573], [-1.663, 2.75, -10.571], [-3.145, 5.274, -10.543], [-6.243, 0.024, -10.51], [-0.046, 0.025, -10.51], [-9.436, 0.047, -10.467], [-11.009, 2.763, -10.401], [-7.862, 2.762, -10.4], [-6.255, 1.843, -9.924], [-0.035, 1.844, -9.925], [-3.145, 1.663, -9.906], [-11.017, 4.602, -9.884], [-7.854, 4.602, -9.883], [-9.436, 1.836, -9.81], [-1.533, 4.528, -9.769], [-4.756, 4.527, -9.77], [-3.145, 1.775, -7.926], [-0.014, 1.824, -7.923], [-6.276, 1.824, -7.923], [-11.015, 4.559, -7.894], [-7.856, 4.558, -7.894], [-9.436, 1.828, -7.851], [-1.568, 4.526, -7.842], [-4.723, 4.525, -7.843], [-7.854, 2.738, -7.332], [-11.019, 2.739, -7.332], [-9.436, 0.008, -7.32], [-12.573, 0.013, -7.313], [-6.299, 0.013, -7.313], [-1.576, 2.701, -7.317], [-4.714, 2.7, -7.317], [-3.146, 5.431, -7.291], [-9.436, -0.0, -5.42], [-11.016, 2.728, -5.429], [-6.291, 5.453, -5.42], [-7.856, 2.728, -5.429], [-3.145, 5.444, -5.409], [-4.712, 2.716, -5.425], [0.0, 0.006, -5.42], [-1.579, 2.716, -5.425], [-11.008, 4.542, -4.762], [-12.581, 1.818, -4.759], [-7.864, 4.542, -4.762], [-9.436, 1.821, -4.772], [-4.722, 4.535, -4.762], [-6.292, 1.818, -4.759], [-1.568, 4.535, -4.762], [-3.145, 1.811, -4.752], [-11.009, 4.54, -2.798], [-12.582, 1.816, -2.798], [-7.864, 4.54, -2.798], [-9.436, 1.816, -2.798], [-4.718, 4.54, -2.798], [-6.291, 1.816, -2.798], [-1.573, 4.54, -2.798], [-3.145, 1.816, -2.798], [-9.436, 0.0, -2.226], [-11.009, 2.724, -2.226], [-6.291, 5.448, -2.226], [-7.864, 2.724, -2.226], [-3.145, 5.448, -2.226], [-4.718, 2.724, -2.226], [0.0, 0.0, -2.226], [-1.573, 2.724, -2.226], [-9.436, 0.0, -0.334], [-11.009, 2.724, -0.334], [-6.291, 5.448, -0.334], [-7.864, 2.724, -0.334], [-3.145, 5.448, -0.334], [-4.718, 2.724, -0.334], [0.0, 0.0, -0.334], [-1.573, 2.724, -0.334], [-11.009, 4.54, 0.334], [-12.582, 1.816, 0.334], [-7.864, 4.54, 0.334], [-9.436, 1.816, 0.334], [-4.718, 4.54, 0.334], [-6.291, 1.816, 0.334], [-1.573, 4.54, 0.334], [-3.145, 1.816, 0.334], [-11.009, 4.54, 2.3], [-12.582, 1.816, 2.3], [-7.864, 4.54, 2.3], [-9.436, 1.816, 2.3], [-4.718, 4.54, 2.3], [-6.291, 1.816, 2.3], [-1.573, 4.54, 2.3], [-3.145, 1.816, 2.3], [-9.436, 0.0, 2.872], [-11.009, 2.724, 2.872], [-6.291, 5.448, 2.872], [-7.864, 2.724, 2.872], [-3.145, 5.448, 2.872], [-4.718, 2.724, 2.872], [0.0, 0.0, 2.872], [-1.573, 2.724, 2.872], [-9.432, -0.002, 4.771], [-11.005, 2.723, 4.768], [-6.293, 5.445, 4.772], [-7.863, 2.727, 4.777], [-3.15, 5.448, 4.771], [-4.721, 2.724, 4.77], [0.004, 0.0, 4.772], [-1.574, 2.719, 4.766], [-11.003, 4.537, 5.425], [-12.578, 1.821, 5.422], [-7.863, 4.543, 5.44], [-9.435, 1.812, 5.427], [-4.722, 4.537, 5.43], [-6.291, 1.812, 5.428], [-1.574, 4.536, 5.411], [-3.15, 1.819, 5.424], [-3.153, 1.821, 7.396], [-12.574, 1.825, 7.391], [-11.005, 4.534, 7.393], [-4.718, 4.535, 7.402], [-9.432, 1.807, 7.396], [-6.292, 1.806, 7.397], [-1.573, 4.531, 7.371], [-7.863, 4.545, 7.423], [-12.585, 0.0, 7.92], [-3.136, -0.001, 7.937], [-1.574, 2.721, 7.953], [-7.862, 2.716, 7.952], [-10.991, 2.722, 7.972], [-4.734, 2.72, 7.975], [-9.449, -0.0, 7.989], [-6.278, -0.001, 7.991], [-0.031, -0.0, 9.798], [-3.097, -0.006, 9.824], [-1.577, 2.704, 9.866], [-7.859, 2.704, 9.845], [-10.952, 2.708, 9.882], [-4.774, 2.705, 9.886], [-9.486, 5.433, 9.91], [-6.246, 5.43, 9.912], [-1.552, 4.513, 10.537], [-7.867, 4.539, 10.521], [-12.561, 1.813, 10.515], [-3.167, 1.812, 10.537], [-11.089, 4.53, 10.596], [-4.641, 4.53, 10.597], [-9.397, 1.796, 10.623], [-6.328, 1.79, 10.624], [-7.929, 3.174, 12.631], [-12.17, 0.48, 12.623], [-3.682, 0.476, 12.639], [-7.922, 0.521, 12.617], [-3.635, 3.218, 12.642], [-12.215, 3.236, 12.621], [-10.089, 1.827, 13.818], [-10.018, 4.546, 13.905], [-5.828, 4.543, 13.909], [-5.765, 1.824, 13.809], [-1.635, 4.551, 14.018], [-1.628, 1.824, 14.025], [-7.916, 3.162, 15.437], [-12.092, 0.44, 15.464], [-3.754, 0.446, 15.481], [-3.76, 3.17, 15.491], [-12.091, 3.164, 15.484], [-7.92, 0.448, 15.441], [-10.008, 1.81, 16.871], [-1.634, 1.811, 16.926], [-5.833, 1.811, 16.883], [-9.999, 4.532, 16.855], [-1.631, 4.534, 16.897], [-5.845, 4.536, 16.865], [-7.923, 3.175, 18.34], [-12.104, 3.186, 18.365], [-3.739, 3.175, 18.368], [-7.924, 0.45, 18.337], [-12.101, 0.461, 18.336], [-3.739, 0.448, 18.357], [-10.014, 4.536, 19.8], [-1.642, 4.534, 19.813], [-5.819, 4.532, 19.811], [-10.014, 1.816, 19.809], [-1.638, 1.81, 19.821], [-5.824, 1.809, 19.81], [-7.903, 0.445, 21.217], [-12.131, 0.437, 21.207], [-3.731, 0.448, 21.262], [-7.896, 3.166, 21.241], [-12.141, 3.158, 21.253], [-3.73, 3.166, 21.286]]}}, {"contact_face": "(111)", "contact_strains_percent": [-5.4, -5.4], "area_angstrom2": 25.7, "formula": "Al12Ga14N24Pb6Pd19", "electron_barrier_eV": 1.76, "hole_barrier_eV": 2.42, "interface_energy_J_per_m2": 0.94, "rough_electron_barrier_at_the_opposite_face_eV": 2.03, "k_mesh": [6, 6, 1], "largest_force_eV_per_angstrom": 0.086, "relaxation_settled": true, "thickest_mixed_layer_angstrom": 0.0, "contact_atoms": 25, "contact_atoms_over_3.6_angstrom_from_the_semiconductors": 17, "structure_from_the_learned_potential": {"lattice_angstrom": [[0.0, 5.448, 0.0], [-4.718, -2.724, 0.0], [-1.748, -2.973, 37.626]], "species": ["Pd", "Pd", "Pb", "Pd", "Pb", "Pd", "Pd", "Pd", "Pd", "Ga", "Ga", "N", "N", "N", "Al", "Al", "Al", "N", "N", "N", "Ga", "Ga", "Ga", "N", "N", "N", "Al", "Al", "Al", "N", "N", "N", "Ga", "Ga", "Ga", "N", "N", "N", "Al", "Al", "Al", "N", "N", "N", "Ga", "Ga", "Ga", "N", "N", "N", "Al", "Al", "Al", "N", "N", "N", "Ga", "Ga", "Ga", "Pd", "Pd", "Pd", "Pb", "Pb", "Pd", "Pd", "Pd", "Pd", "Pb", "Pd", "Pd", "Pd", "Pb", "Pd", "Pd"], "cartesian_positions_angstrom": [[-1.37, 2.03, -14.69], [-3.751, 0.652, -14.705], [-1.386, -0.697, -14.5], [-3.753, -2.047, -14.633], [-2.924, 1.949, -12.444], [-0.594, 3.274, -11.943], [-2.977, -0.806, -11.771], [-0.606, 0.565, -11.74], [-3.515, 1.588, -9.905], [-1.391, 4.596, -9.849], [-4.561, -0.777, -9.828], [-1.571, 4.539, -7.925], [0.002, 1.816, -7.912], [-3.143, 1.816, -7.801], [-4.696, 2.716, -7.312], [-3.137, 0.021, -7.31], [-1.589, 2.714, -7.325], [-3.145, -0.012, -5.425], [-0.012, 0.006, -5.426], [-1.565, 2.73, -5.436], [-4.72, -0.907, -4.752], [-1.573, 4.539, -4.75], [-3.146, 1.817, -4.769], [-4.718, -0.908, -2.798], [-1.573, 4.54, -2.798], [-3.145, 1.816, -2.798], [-3.145, 0.0, -2.226], [0.0, 0.0, -2.226], [-1.573, 2.724, -2.226], [-3.145, 0.0, -0.334], [0.0, 0.0, -0.334], [-1.573, 2.724, -0.334], [-4.718, -0.908, 0.334], [-1.573, 4.54, 0.334], [-3.145, 1.816, 0.334], [-4.718, -0.908, 2.3], [-1.573, 4.54, 2.3], [-3.145, 1.816, 2.3], [-3.145, 0.0, 2.872], [0.0, 0.0, 2.872], [-1.573, 2.724, 2.872], [-3.141, -0.002, 4.773], [-0.008, -0.002, 4.773], [-1.574, 2.732, 4.773], [-4.719, -0.907, 5.41], [-1.574, 4.541, 5.442], [-3.146, 1.818, 5.41], [-3.145, 1.816, 7.374], [-4.718, -0.907, 7.376], [-1.572, -0.907, 7.456], [-1.574, 2.684, 7.948], [-3.18, 0.022, 7.948], [-4.681, -2.702, 7.948], [-1.574, 2.681, 9.861], [-3.184, 0.026, 9.86], [-4.679, 2.746, 9.861], [-1.574, -0.906, 10.149], [-4.718, -0.907, 10.679], [-3.145, 1.818, 10.708], [-1.553, 1.774, 12.917], [-3.947, 0.441, 12.916], [-3.907, 3.182, 12.918], [-1.563, 4.52, 13.151], [-3.136, 1.795, 15.447], [-0.778, 3.153, 15.541], [-0.772, 0.435, 15.542], [-3.139, -0.925, 15.544], [-2.351, 3.152, 17.996], [-4.707, -0.931, 18.054], [-2.351, 0.437, 18.003], [-4.702, 1.793, 18.0], [-3.919, 0.438, 20.517], [-1.56, 4.513, 20.433], [-3.916, 3.151, 20.502], [-1.567, 1.795, 20.516]]}, "structure_relaxed_in_r2scan": {"lattice_angstrom": [[0.0, 5.448, 0.0], [-4.718, -2.724, 0.0], [-1.819, -3.084, 37.67]], "species": ["Pd", "Pd", "Pb", "Pd", "Pb", "Pd", "Pd", "Pd", "Pd", "Ga", "Ga", "N", "N", "N", "Al", "Al", "Al", "N", "N", "N", "Ga", "Ga", "Ga", "N", "N", "N", "Al", "Al", "Al", "N", "N", "N", "Ga", "Ga", "Ga", "N", "N", "N", "Al", "Al", "Al", "N", "N", "N", "Ga", "Ga", "Ga", "N", "N", "N", "Al", "Al", "Al", "N", "N", "N", "Ga", "Ga", "Ga", "Pd", "Pd", "Pd", "Pb", "Pb", "Pd", "Pd", "Pd", "Pd", "Pb", "Pd", "Pd", "Pd", "Pb", "Pd", "Pd"], "cartesian_positions_angstrom": [[-1.324, 2.047, -14.661], [-3.712, 0.67, -14.76], [-1.342, -0.678, -14.483], [-3.715, -2.017, -14.6], [-2.923, 1.916, -12.465], [-0.598, 3.252, -11.872], [-2.972, -0.819, -11.765], [-0.588, 0.56, -11.736], [-3.524, 1.629, -9.9], [-1.4, 4.606, -9.845], [-4.535, -0.796, -9.808], [-1.578, 4.54, -7.914], [-0.002, 1.814, -7.89], [-3.151, 1.812, -7.793], [-4.704, 2.714, -7.315], [-3.144, 0.019, -7.311], [-1.593, 2.714, -7.329], [-3.145, -0.012, -5.415], [-0.013, 0.004, -5.418], [-1.568, 2.728, -5.427], [-4.722, -0.908, -4.759], [-1.574, 4.537, -4.756], [-3.148, 1.816, -4.774], [-4.718, -0.908, -2.798], [-1.573, 4.54, -2.798], [-3.145, 1.816, -2.798], [-3.145, 0.0, -2.226], [0.0, 0.0, -2.226], [-1.573, 2.724, -2.226], [-3.145, 0.0, -0.334], [0.0, 0.0, -0.334], [-1.573, 2.724, -0.334], [-4.718, -0.908, 0.334], [-1.573, 4.54, 0.334], [-3.145, 1.816, 0.334], [-4.718, -0.908, 2.3], [-1.573, 4.54, 2.3], [-3.145, 1.816, 2.3], [-3.145, 0.0, 2.872], [0.0, 0.0, 2.872], [-1.573, 2.724, 2.872], [-3.139, -0.002, 4.764], [-0.004, -0.002, 4.764], [-1.571, 2.73, 4.764], [-4.717, -0.908, 5.416], [-1.571, 4.541, 5.444], [-3.144, 1.817, 5.416], [-3.143, 1.818, 7.364], [-4.715, -0.906, 7.365], [-1.569, -0.907, 7.425], [-1.57, 2.689, 7.962], [-3.173, 0.02, 7.962], [-4.683, -2.705, 7.963], [-1.569, 2.688, 9.854], [-3.172, 0.023, 9.853], [-4.681, 2.744, 9.855], [-1.569, -0.906, 10.2], [-4.712, -0.905, 10.7], [-3.14, 1.821, 10.732], [-1.541, 1.818, 12.911], [-3.934, 0.471, 12.89], [-3.896, 3.218, 12.912], [-1.544, 4.568, 13.283], [-3.132, 1.809, 15.386], [-0.768, 3.162, 15.63], [-0.767, 0.452, 15.676], [-3.139, -0.91, 15.638], [-2.362, 3.124, 18.014], [-4.711, -0.94, 18.148], [-2.363, 0.424, 18.069], [-4.703, 1.774, 18.056], [-3.926, 0.419, 20.641], [-1.574, 4.485, 20.429], [-3.923, 3.13, 20.554], [-1.578, 1.778, 20.577]]}}], "notes_on_the_results": {"notes": ["the search could add or remove atoms at the chemical potentials given, as if from a reservoir, and the interface energy includes what that gained; had the two crystals been their only source, with pure elements left over or the alloy's proportions shifted, the same cells would give 1.63 J/m², or less if those elements reacted in turn"]}, "run_times": ["structure search with the learned potential PET-MAD, 2 runs (75 to 206 atoms): 399 to 865 s each on 16 vCPUs (AMD EPYC).", "r²SCAN relaxation in our DFT code, 2 runs (75 to 206 atoms): 143 to 741 s each on 16 vCPUs (AMD EPYC).", "r²SCAN single point in our DFT code (206 atoms): 2,158 s on 16 vCPUs (Intel Xeon).", "r²SCAN single point in our DFT code (75 atoms): 75 s on 16 vCPUs (AMD EPYC)."]}